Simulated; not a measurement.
{"formula": "TiPt3Zn2", "space_group": "P-3m1", "property": "orbital make-up of the electronic states", "method": {"name": "r²SCAN, with Löwdin's projections of the states", "program": "our DFT code", "known_error": "In our tests on 61 crystals, our DFT code and VASP agreed within 0.05 eV on a centre and 1 point on a share nine times in ten, but another choice of orbitals often changes a share by 10 to 60% of itself, and typically moves a centre by 0.1 eV, or by 0.3 for an early metal's d and 0.7 for a metal's p."}, "notes": ["Our DFT code projects the states on free atoms' orbitals, made orthogonal by Löwdin's method, and our own script averages over energy, so counts and shares are approximate.", "A shell's centre is the mean energy of the middle 80% of its filled states, over all its element's atoms, and its marks are the means around their 10% and 90% points. Its count includes its share of the bonds, so a formally empty shell has one too.", "In our tests against measurement (in arXiv:1505.05245 and arXiv:2007.11150), r²SCAN put the d states of Zn and Cd 1.6 to 3.2 eV too high.", "Energies are from the Fermi level, and states are counted down to −12 eV, or −17 for Ti 3d and Zn 3d. A shell may have gaps between its marks, so its centre is a mean and needn't be a level. Weight in a distant band can pull a mark far out, and the centre too.", "Densities of states are of both spins, and are converged to about 5%, except beside narrow peaks and in dips. Those at the Fermi level are averaged over about 0.1 eV, so beside a steep edge they take in its tail.", "The rest of the states lies in shells that aren't named, such as most elements' outer s, or in no orbital, as between the atoms. Most metals' empty p shells aren't projected on, so their neighbours' counts and shares take in part of that weight.", "These states are calculated without spin–orbit coupling, which would split Pt 5d."], "structure": {"cell": {"a": 4.372, "c": 10.657}, "sites": [["Ti", "2d", "1/3", "2/3", 0.1694], ["Pt", "2c", 0, 0, 0.2513], ["Pt", "2d", "1/3", "2/3", 0.4152], ["Pt", "2d", "1/3", "2/3", 0.9145], ["Zn", "1a", 0, 0, 0], ["Zn", "1b", 0, 0, 0.5], ["Zn", "2d", "1/3", "2/3", 0.6649]], "relaxed_in": "r²SCAN", "starting_structure": "a guess, made by putting other elements into a known structure and scaling its cell"}, "values": {"filled_shells": {"Ti 3d": {"electrons_per_atom": 2.8, "centre_eV": -3.1, "lower_mark_eV": -6.0, "upper_mark_eV": -0.3}, "Pt 5d": {"electrons_per_atom": 9.2, "centre_eV": -3.82, "lower_mark_eV": -6.1, "upper_mark_eV": -1.9}, "Zn 3d": {"electrons_per_atom": 10.0, "centre_eV": -7.61, "lower_mark_eV": -7.9, "upper_mark_eV": -6.5}}, "states_at_the_fermi_level_per_eV_per_atom": 0.53, "mean_states_per_eV_per_atom_in_ranges_from_the_fermi_level": {"−1.5 to 0 eV": 0.38, "−0.3 to 0 eV": 0.57, "0 to 0.3 eV": 0.57, "0 to 1.5 eV": 0.79}, "shares_at_the_fermi_level_percent": {"Pt 5d": 37, "Ti 3d": 33, "the rest": 29}, "states_at_the_fermi_level_per_eV_per_atom_of_its_element": {"Ti 3d": 1.06, "Pt 5d": 0.39, "Zn 3d": 0.008}}, "ground_state": {"method": "r²SCAN", "program": "our DFT code", "energy_above_hull_meV_per_atom": 84, "magnetic_order": "none"}, "notes_on_the_results": {"notes": ["Within 1.5 eV of the Fermi level the density of states, per eV and atom and averaged over about 0.1 eV, is highest (1.35) at +1.25 eV. Within 1.5 eV of the Fermi level it is lowest (0.16) at −0.75 eV."]}, "run_times": {"this_property": ["Our DFT code, r²SCAN single point with density of states (12 atoms, 324 k-points, 2,023-point k-mesh for the density of states): 13 s on 16 vCPUs (AMD EPYC)."]}}